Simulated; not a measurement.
{"step": "CH2NCCH* → CHCN* + CH2*", "face": "θ-CuAl₂(101)", "about": "Part of a network of reactions for the thermal atomic layer deposition of CuAl2 on itself. The slab was cut from the crystal at rev-vdW-DF2's lattice (a = 6.044, c = 4.870 Å), and is 6.3 Å thick, with its lowest 42% of atoms held and Al and Cu outermost. In rev-vdW-DF2 its surface energy is 20% above that of the lowest face that was tried, (001), at chemical potentials midway between those of the film's equilibria with its two neighbouring solids. In rev-vdW-DF2's tests of this slab with Cl, CO and an adatom, a finer k-mesh than the energies' moved an energy of adsorption by up to 0.03 eV (2.5%), a wider cell (where the site was the same) by 0.01 eV (1.1%), and more held layers by 0.11 eV (10.4%), where the percentages are of those energies' mean size. By rev-vdW-DF2's static energies this ending would take up more Al even at the film's Al-poor limit, so a lone fragment here binds to a face that would probably be partly covered. The film is taken to be this form of the crystal, though it may grow in another, or be amorphous.", "method": "Plane-wave PAW DFT in our DFT code. rev-vdW-DF2 made the structures and vibrations, from starts that learned potentials proposed, and r²SCAN+rVV10, optB88-vdW and RPBE are single points on those structures. optB88-vdW is close kin to rev-vdW-DF2, so their agreement shows little, and RPBE has no dispersion, so it binds large fragments too weakly. A star marks what is adsorbed. Each fragment is alone in its cell on a clean face, where a film that grows is crowded and rough. Energies are electronic, with no zero-point energy unless they say so. The slab is Al48Cu24, with its lowest 30 atoms held, in a cell of 1.41 nm² by 22.5 Å, with a dipole correction. Its k-mesh is 2×2 shifted for structures and 3×3 shifted for energies, which are extrapolated from a Gaussian smearing of 0.2 eV. Each energy had a search for lower electronic states. rev-vdW-DF2's also tested for a magnet, and the other methods have spin only where it found one. Wavenumbers are with the slab held still, so by the reduced mass the stretch of a bond to one of its atoms is too low, by up to about half where that atom is much the lighter. Reactants and products are each at their lowest found, and apart, from runs that aren't among those timed here. Free molecules and solids were relaxed in rev-vdW-DF2 too, in cells and meshes of their own, and each method has one cutoff for them and the slab. Atoms count as bonded within 1.22 times the sum of their covalent radii plus 0.1 Å, and hollows of different stacking aren't told apart.", "search": "The learned potential PET-MAD began 18 scans and 40 guesses with the bonds half made, and refined the lowest, which it also tried at 24 other places. Another learned potential climbed from 32 copies of the lowest tops. DFT tried 4 of the lowest paths, and a lower one may exist. Moves between sites and conformers are taken to be faster than the step. One calculator jumped between all these structures, which is the likely cause of any warning on its trajectory's energy.", "known_errors": ["Against 15 barriers of small molecules on Ru, Rh, Ir and NiAl, derived from measurements (three are those of functionals that match molecular beams, one of them RPBE), the mean absolute error was 0.41 eV (46% of the mean size) in rev-vdW-DF2, 0.50 (55%) in r²SCAN+rVV10, 0.35 (39%) in optB88-vdW and 0.16 (18%) in RPBE. On average rev-vdW-DF2 put the 7 from the gas 0.56 eV (77%) too low, the 5 splittings on the surface 0.29 eV (31%) too low and the 3 recombinations 0.28 eV (22%) too high. In rev-vdW-DF2, 29 differences between them of over 0.2 eV (0.87 on average) were 58% off, and 86% had the right sign. So rev-vdW-DF2 missed our pass mark (0.2 eV and 25%, with differences under 50% off and 85% right in sign). RPBE met it. Trends between faces are barely tested. No measured case had a halogen, a precursor or a large ligand, or was on Mo or a silicide.", "A random 162 steps were searched again on PET-MAD alone, about three times as hard and from another seed. In rev-vdW-DF2 its top was over 0.1 eV lower (about 14% of a typical barrier) in 24, and that much higher in 11. Only 10 of the lower ones were converged saddles that lead to the products, and those were at most 0.5 eV lower.", "As a test of the program alone, VASP made r²SCAN+rVV10 single points on the same structures for 1099 steps of smaller fragments without spin. Its barriers differed from our DFT code's by a mean 0.004 eV (0.6% of their mean size), and by at most 0.03."], "outcome": "The top is a saddle that was converged on DFT's forces, with a negative curvature along its mode. DFT relaxations from its two sides gave the structures before and after it. Those could stop at 0.05 eV/Å, so either may be a shelf and no true minimum.", "top_above_the_reactants_eV": {"rev-vdW-DF2": 1.07, "r²SCAN+rVV10": 1.07, "optB88-vdW": 1.08, "RPBE": 0.97, "range": "0.11 eV, 11% of their mean size (0.01 eV without RPBE)"}, "top_above_the_free_molecule_eV": {"rev-vdW-DF2": -1.53, "r²SCAN+rVV10": -1.93, "optB88-vdW": -1.55, "RPBE": -0.66, "range": "1.27 eV, 90% of their mean size (0.40 eV without RPBE)", "signs": "agree"}, "reaction_energy_eV": {"rev-vdW-DF2": -0.53, "r²SCAN+rVV10": -0.6, "optB88-vdW": -0.56, "RPBE": -0.6, "range": "0.07 eV, 12% of their mean size (0.07 eV without RPBE)", "signs": "agree"}, "rates": {"about": "By transition-state theory, at kT/h over the highest in free energy of the top and the two sides, with no tunnelling, diffusion or count of equivalent paths. Where two fragments meet, a constant is per site, and is to be multiplied by both coverages. The adsorbate's atoms vibrate harmonically on a rigid slab, with imaginary modes and those under 50 cm⁻¹ raised to that, which understates the entropy of what is loosely bound.", "°C": [200, 300, 400], "forward": {"rev-vdW-DF2_zero_point_change_to_the_top_eV": -0.1, "rev-vdW-DF2_prefactor_over_the_top_at_300_°C_per_s": "1.6e+13", "log10_rate_constant_per_s": {"rev-vdW-DF2": [2.8, 4.7, 6.0], "r²SCAN+rVV10": [2.8, 4.7, 6.1], "optB88-vdW": [2.7, 4.6, 6.0], "RPBE": [3.8, 5.5, 6.8], "range": [1.1, 0.9, 0.8], "range_without_RPBE": [0.1, 0.1, 0.1]}}, "backward": {"rev-vdW-DF2_zero_point_change_to_the_top_eV": -0.01, "rev-vdW-DF2_prefactor_over_the_top_at_300_°C_per_s": "1.2e+13", "log10_rate_constant_per_s": {"rev-vdW-DF2": [-3.9, -0.9, 1.2], "r²SCAN+rVV10": [-4.6, -1.5, 0.7], "optB88-vdW": [-4.3, -1.3, 0.9], "RPBE": [-3.6, -0.7, 1.4], "range": [1.0, 0.8, 0.7], "range_without_RPBE": [0.7, 0.6, 0.5]}}, "from_the_gas": {"about": "Of an ideal gas that is trapped at every collision, and then either leaves or takes this step, on 15 sites a nm².", "collisions_per_site_and_s_at_10_Pa": [11000.0, 10000.0, 9300.0], "log10_chance_per_collision": {"rev-vdW-DF2": [0.0, 0.0, 0.0], "r²SCAN+rVV10": [0.0, 0.0, 0.0], "optB88-vdW": [0.0, 0.0, 0.0], "RPBE": [0.0, -0.1, -0.3], "range": [0.0, 0.1, 0.3], "range_without_RPBE": [0.0, 0.0, 0.0]}}}, "in_rev-vdW-DF2": {"apart": {"CH2NCCH*": "C to 1 Al and 1 Cu; N to 1 Al; C to 1 Al", "CH2*": "C to 2 Al and 1 Cu", "CHCN*": "C to 1 Al and 1 Cu; N to 1 Al"}, "along_the_path": {"before": {"eV_against_the_top_on_the_structures_mesh": -0.62, "parting_N4–C5_Å": 1.47, "bonded": "C to 1 Al and 1 Cu; N to 1 Al; C to 1 Cu"}, "top": {"eV_against_the_top_on_the_structures_mesh": 0.0, "parting_N4–C5_Å": 2.02, "bonded": "C to 1 Al and 1 Cu (×2); N to 1 Al"}, "after": {"eV_against_the_top_on_the_structures_mesh": -1.51, "parting_N4–C5_Å": 3.07, "bonded": "C to 1 Al and 1 Cu (×2); N to 1 Al"}}, "at_the_top": {"bonds_to_the_slab_Å": {"C1–Al(s)": [2.09], "C1–Cu(s)": [2.11], "N4–Al(s)": [1.95], "C5–Cu(s)": [2.0], "C5–Al(s)": [2.22]}, "own_bonds_Å": {"C1–H2": 1.09, "C1–C3": 1.34, "C3–N4": 1.22, "C5–H6": 1.09, "C5–H7": 1.1}, "bader_charge_e": -1.59, "bader_charges_e": {"C1": -0.54, "H2": 0.09, "C3": 0.61, "N4": -1.39, "C5": -0.47, "H6": 0.06, "H7": 0.05}, "work_function_eV": {"clean": 4.6, "with_it": 4.28}, "d_band_centre_of_the_bonded_atoms_when_clean_eV": -3.3, "largest_move_of_a_slab_atom_Å": 0.3, "wavenumbers_cm-1": "389i 114 145 172 265 287 348 419 511 536 554 600 784 915 984 1152 1324 1851 2967 3055 3066", "structure_Å": "C1 0.00 0.00 1.45; H2 0.53 0.35 2.34; C3 -1.06 -0.80 1.59; N4 -2.09 -1.46 1.56; C5 -2.06 -3.48 1.51; H6 -1.07 -3.51 1.97; H7 -2.83 -3.64 2.29; Cu(s) 1.13 -0.67 -0.21; Al(s) -0.38 1.44 -0.02; Al(s) -3.08 -2.16 0.04; Cu(s) -1.88 -4.44 -0.23"}}, "notes": ["No barrier was sought between the gas and its adsorbed state."], "run_times": ["a search for a fragment's poses with the learned potential PET-MAD (79 atoms): 343 s on 16 vCPUs (Intel Xeon).", "a search for a step's saddles with the learned potential PET-MAD (79 atoms): 1,066 s on 16 vCPUs (AMD EPYC).", "rev-vdW-DF2 search for a saddle and its ends in our DFT code, with the learned potential PET-MAD choosing the steps, 2 runs (79 atoms): 326 to 678 s each on 16 vCPUs (AMD EPYC).", "rev-vdW-DF2 relaxation of a slab in our DFT code (72 atoms): 53 s on 16 vCPUs (Intel Xeon).", "rev-vdW-DF2 single point on a slab in our DFT code, with a search for lower electronic states, 3 runs (72 to 79 atoms): 18 to 310 s each on 16 vCPUs (AMD EPYC, Intel Xeon).", "r²SCAN+rVV10 single point on a slab in our DFT code, with a search for lower electronic states, 2 runs (72 to 79 atoms): 152 to 634 s each on 16 vCPUs (Intel Xeon).", "optB88-vdW single point on a slab in our DFT code, with a search for lower electronic states, 2 runs (72 to 79 atoms): 28 to 110 s each on 16 vCPUs (AMD EPYC, Intel Xeon).", "RPBE single point on a slab in our DFT code, with a search for lower electronic states, 2 runs (72 to 79 atoms): 21 to 47 s each on 16 vCPUs (AMD EPYC).", "searches for saddles and their ends with a learned potential, and not DFT (79 atoms): 19 s on one shared H100.", "rev-vdW-DF2 force constants of an adsorbate by finite differences in our DFT code, 2 runs (79 atoms): 272 to 291 s each on 16 vCPUs (AMD EPYC)."]}